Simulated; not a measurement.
{"formula": "AcNpPO2", "space_group": "Cmcm", "property": "electric field gradients and quadrupole couplings", "method": {"name": "r²SCAN", "program": "dft", "known_error": "These runs use the DFT code's usual PAW data, as the ground state did."}, "notes": ["The gradients are for atoms at rest. Vzz is the tensor's principal value of largest size. A coupling is the size of eQVzz/h, for the isotope's tabulated quadrupole moment Q (Stone, IAEA, INDC(NDS)-0833, 2021).", "Spin–orbit coupling is left out, which can move the gradients at and beside Np. In our tests it moved some heavy elements' by next to nothing, and Bi's in Bi₂Se₃ by over half.", "We haven't compared a gradient at Ac with measurement, so the known error doesn't cover it.", "The gradients are those of the magnetic state, whose order, uneven filling of the orbitals or slight distortion can give a site a gradient or an asymmetry that the structure's symmetry forbids. Where it makes a site's atoms differ, the largest is given. An NQR line leaves out the hyperfine field of that order, which would split it.", "The remaining notes are on the crystal's structure and ground state.", "A partly filled 5f shell has several states in r²SCAN, and a calculation can end in one that is up to 0.1 eV per atom above the lowest, with another gap and another ranking of the magnetic orders.", "The ground state's moments on neptunium are the spins alone, without the orbital moments that spin–orbit coupling brings. The real moments on neptunium, and their order, may be quite different, or they may vanish.", "DFT can miss strong correlation in the 5f bands of neptunium, so the real states at the Fermi level may be quite different.", "Without a U, r²SCAN can turn an insulating oxide or halide with moments into a metal.", "r²SCAN can give a metal moments that are too large, or that the real one lacks, and can choose the wrong order."], "caution": "Some of these results are doubtful; see the notes after them.", "structure": {"cell": {"a": 4.073, "b": 12.299, "c": 7.717}, "sites": [["Ac", "4c", 0, 0.2692, 0.25], ["Np", "4a", 0, 0, 0], ["P", "4c", 0, 0.5382, 0.25], ["O", "8f", 0, 0.1657, 0.5563]], "relaxed_in": "r²SCAN", "starting_structure": "a calculated one from the Alexandria database"}, "values": {"sites": {"Ac": {"Vzz_1e21_V_per_m2": 23.1, "asymmetry": 0.67}, "Np": {"Vzz_1e21_V_per_m2": null}, "P": {"Vzz_1e21_V_per_m2": 1.14, "asymmetry": 0.37}, "O": {"Vzz_1e21_V_per_m2": -0.47, "asymmetry": 0.37, "Vzz_axis": "at 21° to its shortest bond (to Np)", "isotope": "17O", "quadrupole_coupling_size_MHz": 0.293, "highest_NQR_line_MHz": 0.086}}}, "ground_state": {"method": "r²SCAN", "program": "dft", "energy_above_hull_meV_per_atom": 6, "magnetic_order": "ferromagnetic", "kind_of_order_is_decided_in_this_method": false}, "notes_on_the_results": {"notes": ["In 10²¹ V/m², Vzz comes out as −40.1 (asymmetry 0.00) at Np. That isn't given as a value, since the f shell may be partly filled, and this calculation can't be relied on for which of its orbitals are filled.", "By Löwdin's projections in the DFT code, O's p orbital along the axis of Vzz holds 1.57 electrons, and the two across it 1.60 each on average. These counts move charge from anions to cations, so they compare only between sites with like neighbours, and to about 0.03 electron. In our tests an imbalance of under 0.2 electron followed the gradient poorly.", "At Ac and P, a coarser mesh of k-points may change the gradient by up to a quarter, or by 0.04 × 10²¹ V/m² where it is small.", "The remaining notes are on the crystal's structure and ground state.", "The magnetic order is undecided, since the lowest states are too close to rank with confidence."]}, "run_times": {"this_property": ["r²SCAN single point with electric field gradients (10 atoms, 2,100 k-points, spin-polarised): 1.9 min on 16 vCPUs (Intel Xeon).", "r²SCAN single point with electric field gradients on a coarser k-mesh as a check (10 atoms, 960 k-points, spin-polarised): 98 s on 16 vCPUs (Intel Xeon).", "r²SCAN single point (10 atoms, 576 k-points, spin-polarised): 48 s on 16 vCPUs (AMD EPYC).", "Together these used 69 vCPU-minutes."]}}